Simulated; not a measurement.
{"material": "amorphous Nb₀.₈Y₀.₂O₂.₃ on monolayer WSe₂", "family": "amorphous insulators on monolayer channels", "design": {"channel": "WSe2", "host": "Nb", "guest": "Y", "share": 0.2, "nitrogen": 0}, "what": "one periodic stack of amorphous Nb₀.₈Y₀.₂O₂.₃ and monolayer WSe₂, with two interfaces", "formula": "Nb29W12Y7H8O87Se24", "method": "A stack is periodic, with one perfect trigonal prismatic sheet of 12 formula units between the two faces of a film of the insulator. The film was melted and quenched alone by the learned potential PET-MAD, with every mass set to 25 u, and four hydrogens on each face, which extra anions balance (two H₂O in an oxide). Restraints kept it within 21 Å, the anions apart, and each hydrogen on an anion near its face. That potential, with D3's dispersion, laid the sheet on the film and set the stack's height. Then r²SCAN+rVV10 relaxed its atoms for up to about eight steps at Γ, and r²SCAN at one other k-point lined up the sheet and the film's middle by the potentials at their atoms. The insulator's edges are medians over 6 cells of the glass alone, which PET-MAD quenched and r²SCAN relaxed. They are from PBE0 with 1/ε∞ of exact exchange, in one snapshot of PET-MAD's zero-point and 300 K vibrations. The sheet is cut from the 2H crystal, as r²SCAN+rVV10 relaxes that. Its edges are the free sheet's in HSE06, each moved as spin–orbit coupling moves r²SCAN's. The code is our DFT code, but for the crystal, the spin–orbit shifts and the glass's ε∞, which are VASP's.", "check_against_measurements": {"summary": "This method failed its check, against 20 barriers for holes by photoemission on MoS₂ and WS₂ of one or more layers. A change of insulator was 1.31 eV off (root mean square), where 0.5 was allowed and predicting no change gives 1.28. The values were 1.0 eV off, and the worst, one each of TiO₂ and ZnO, 2.5 eV. Three changes of channel on silica were 0.95 eV off, against 0.57. Six conduction edges by internal photoemission were from 0.4 eV too low to 1.4 eV too high. These figures are from before hydrogen was tethered to the anions in the melt. The channel's gap, which the barrier for electrons subtracts, is unchecked, as are the density, the permittivity and the bonds.", "properties": {}}, "caveats": ["The barriers rest on the dipoles of the film's faces, which the potential and the assumed amount of hydrogen set, and the standard errors leave that out. The potential feels no long-range field, and nothing keeps a film unpolarised. So a stack's barriers are for the film's middle, between faces whose own can differ by 2 eV. An insulator that is grown on a sheet may meet it quite differently, and its screening of the sheet's gap isn't included.", "A stack has a gap if r²SCAN gives it over 0.3 eV at its one k-point. The others are averaged in, and the mean is unsound if they are the majority.", "By our own rule, a cell is partly crystallised if its cations' strongest Bragg peak is over half a perfect crystal's. Glassy ones have 0.15 to 0.4 of it, and some lie between.", "The hybrid's gaps of these glasses can miss those of real films by about 2 eV either way. Silica's is 9.9 eV against a measured 8.9 (Afanas'ev and Stesmans, 2000).", "The quick quench leaves defects in some films, such as molecules of water, or silicon with under four anions."], "this_stack": {"electron_barrier_ev": 0.078, "hole_barrier_ev": 3.462, "r2scan_gap_at_one_k_point_ev": 1.328}, "mean_of_all_stacks": {"electron_barrier_ev": -0.048, "hole_barrier_ev": 3.588, "percent_with_a_gap": 100.0}, "partly_crystallised": false, "strongest_bragg_peak_of_the_cations": 0.355, "closest_pair_across_without_hydrogen": {"atoms": "Se–O", "angstrom": 3.16}, "hydrogens_on_no_anion": 0, "oxygens_with_two_or_more_hydrogens": 0, "quench_ps": 14.1, "structure_from_learned_potential": {"lattice_angstrom": [[11.424, 0.0, 0.0], [-5.712, 9.894, 0.0], [0.0, 0.0, 27.166]], "sites_fractional": [["W", 0.1665, 0.6689, 0.0647], ["Se", 0.8349, 0.3365, 0.0039], ["Se", 0.8335, 0.3359, 0.1263], ["W", 0.3331, 0.0025, 0.0643], ["Se", 0.0007, 0.6694, 0.0033], ["Se", 0.001, 0.6705, 0.1261], ["W", 0.1658, 0.168, 0.0656], ["Se", 0.8343, 0.8367, 0.0034], ["Se", 0.8352, 0.837, 0.1258], ["W", 0.3338, 0.5031, 0.0657], ["Se", 0.001, 0.1699, 0.0043], ["Se", 0.9997, 0.1687, 0.1267], ["W", 0.501, 0.8362, 0.0648], ["Se", 0.1675, 0.502, 0.0041], ["Se", 0.167, 0.5034, 0.1265], ["W", 0.5014, 0.3369, 0.0654], ["Se", 0.1671, 0.0035, 0.0033], ["Se", 0.1676, 0.0019, 0.1259], ["W", 0.6682, 0.6703, 0.065], ["Se", 0.333, 0.3349, 0.0056], ["Se", 0.3337, 0.3357, 0.1266], ["W", 0.8343, 0.0031, 0.0649], ["Se", 0.5002, 0.6685, 0.0041], ["Se", 0.5016, 0.6705, 0.1264], ["W", 0.668, 0.1696, 0.0648], ["Se", 0.3339, 0.8357, 0.0034], ["Se", 0.3334, 0.8358, 0.1252], ["W", 0.8348, 0.5032, 0.0651], ["Se", 0.5011, 0.1704, 0.0037], ["Se", 0.5003, 0.1693, 0.1253], ["W", 0.0012, 0.8366, 0.0645], ["Se", 0.668, 0.503, 0.0042], ["Se", 0.6681, 0.5038, 0.1263], ["W", 0.0007, 0.3361, 0.0654], ["Se", 0.6677, 0.0029, 0.0036], ["Se", 0.6673, 0.0027, 0.1259], ["O", 0.3083, 0.06, 0.2494], ["O", 0.3416, 0.5011, 0.3864], ["O", 0.772, 0.8385, 0.245], ["Y", 0.6877, 0.8555, 0.3136], ["O", 0.919, 0.7933, 0.5921], ["O", 0.5372, 0.1868, 0.3203], ["Nb", 0.3134, 0.6676, 0.5071], ["Nb", 0.6734, 0.1453, 0.4472], ["Nb", 0.9701, 0.1372, 0.6567], ["O", 0.2467, 0.4867, 0.4818], ["O", 0.5763, 0.0864, 0.519], ["Nb", 0.1179, 0.2107, 0.8502], ["O", 0.1633, 0.9313, 0.4552], ["O", 0.7024, 0.193, 0.8043], ["O", 0.0241, 0.9701, 0.5137], ["Nb", 0.6618, 0.1671, 0.6649], ["O", 0.4185, 0.0283, 0.8069], ["Nb", 0.5303, 0.6643, 0.5906], ["Nb", 0.8743, 0.6439, 0.3449], ["Y", 0.2362, 0.1394, 0.4939], ["O", 0.8728, 0.0459, 0.3322], ["O", 0.0341, 0.5908, 0.706], ["O", 0.53, 0.4046, 0.3675], ["O", 0.0508, 0.4575, 0.4188], ["O", 0.4049, 0.2911, 0.6423], ["O", 0.7992, 0.5698, 0.6618], ["O", 0.3082, 0.1842, 0.863], ["O", 0.5775, 0.0454, 0.7222], ["O", 0.2865, 0.3542, 0.8103], ["O", 0.7493, 0.7239, 0.7265], ["Nb", 0.3025, 0.1479, 0.6824], ["O", 0.3207, 0.5627, 0.5718], ["O", 0.9545, 0.688, 0.407], ["O", 0.5759, 0.5665, 0.8161], ["O", 0.3543, 0.8304, 0.5544], ["O", 0.0104, 0.0603, 0.8923], ["O", 0.5319, 0.1723, 0.4241], ["Nb", 0.8168, 0.7582, 0.6479], ["Y", 0.9331, 0.517, 0.4669], ["O", 0.7139, 0.445, 0.4374], ["O", 0.7986, 0.0002, 0.7881], ["O", 0.7529, 0.2342, 0.3869], ["Nb", 0.1529, 0.9549, 0.2826], ["O", 0.5482, 0.9357, 0.3115], ["O", 0.5481, 0.7905, 0.7377], ["O", 0.3643, 0.1678, 0.7476], ["Nb", 0.0271, 0.1093, 0.3665], ["Nb", 0.4481, 0.0088, 0.2906], ["O", 0.0958, 0.2964, 0.3547], ["O", 0.5525, 0.5206, 0.5522], ["O", 0.004, 0.7568, 0.3011], ["O", 0.1098, 0.0807, 0.8023], ["Nb", 0.1665, 0.3934, 0.4174], ["O", 0.1291, 0.7365, 0.6233], ["O", 0.5043, 0.6262, 0.3075], ["O", 0.8539, 0.9362, 0.6733], ["O", 0.7911, 0.4568, 0.3363], ["O", 0.7311, 0.6743, 0.3438], ["O", 0.4489, 0.3019, 0.4854], ["O", 0.1858, 0.3302, 0.905], ["O", 0.5545, 0.317, 0.8123], ["O", 0.1464, 0.8919, 0.7554], ["O", 0.9852, 0.8109, 0.687], ["O", 0.1053, 0.32, 0.6354], ["O", 0.1679, 0.8964, 0.8623], ["O", 0.6037, 0.2745, 0.704], ["O", 0.7135, 0.4169, 0.5377], ["Nb", 0.2312, 0.9972, 0.8109], ["O", 0.9344, 0.6971, 0.5006], ["O", 0.4122, 0.7567, 0.4524], ["O", 0.461, 0.7248, 0.6403], ["O", 0.5356, 0.9837, 0.6328], ["O", 0.8144, 0.2861, 0.4804], ["O", 0.9657, 0.1636, 0.7262], ["O", 0.2742, 0.8893, 0.3134], ["O", 0.4684, 0.436, 0.9043], ["O", 0.6194, 0.6123, 0.6386], ["Y", 0.9528, 0.9417, 0.7468], ["O", 0.4954, 0.0015, 0.2231], ["O", 0.779, 0.8311, 0.4862], ["Nb", 0.8504, 0.1722, 0.7783], ["Nb", 0.5247, 0.5637, 0.376], ["Y", 0.1144, 0.8094, 0.5525], ["O", 0.6721, 0.9807, 0.4427], ["Nb", 0.4767, 0.8439, 0.6945], ["Nb", 0.4492, 0.3893, 0.835], ["Y", 0.62, 0.4183, 0.615], ["O", 0.1252, 0.1084, 0.6854], ["O", 0.9469, 0.9424, 0.4059], ["Nb", 0.863, 0.9521, 0.5492], ["Nb", 0.1616, 0.3855, 0.571], ["O", 0.0115, 0.3894, 0.5488], ["Y", 0.7916, 0.2567, 0.5606], ["O", 0.5264, 0.7388, 0.5248], ["O", 0.0287, 0.9409, 0.2349], ["O", 0.2854, 0.9845, 0.6599], ["O", 0.811, 0.1461, 0.6363], ["O", 0.5774, 0.1974, 0.6046], ["Nb", 0.9805, 0.8441, 0.4554], ["Nb", 0.5481, 0.1737, 0.7717], ["O", 0.7983, 0.5103, 0.7623], ["Nb", 0.1444, 0.7921, 0.6866], ["Nb", 0.7484, 0.639, 0.7818], ["Nb", 0.6058, 0.4542, 0.4926], ["Nb", 0.6103, 0.7948, 0.4577], ["O", 0.5742, 0.5888, 0.4482], ["Nb", 0.4511, 0.0144, 0.57], ["O", 0.2995, 0.7858, 0.7141], ["O", 0.7133, 0.8258, 0.5917], ["Nb", 0.8564, 0.4651, 0.701], ["O", 0.8307, 0.2866, 0.7207], ["O", 0.9939, 0.2598, 0.8248], ["O", 0.1467, 0.0713, 0.3308], ["O", 0.197, 0.2652, 0.5423], ["O", 0.3022, 0.0344, 0.5526], ["Nb", 0.6337, 0.3069, 0.3718], ["O", 0.796, 0.3615, 0.6366], ["O", 0.6031, 0.7655, 0.3891], ["O", 0.1449, 0.6592, 0.5044], ["O", 0.9916, 0.0655, 0.5962], ["O", 0.8139, 0.0734, 0.5344], ["O", 0.1214, 0.2097, 0.4361], ["O", 0.8826, 0.7826, 0.8114], ["H", 0.4493, 0.0312, 0.201], ["H", 0.7264, 0.757, 0.2259], ["H", 0.4139, 0.6087, 0.3015], ["H", 0.9252, 0.8957, 0.2372], ["H", 0.537, 0.5253, 0.9141], ["H", 0.32, 0.1538, 0.8948], ["H", 0.9786, 0.9699, 0.88], ["H", 0.2779, 0.3811, 0.9168]]}, "structure_after_r2scan": {"lattice_angstrom": [[11.424, 0.0, 0.0], [-5.712, 9.894, 0.0], [0.0, 0.0, 27.166]], "sites_fractional": [["W", 0.162, 0.6332, 0.0681], ["Se", 0.8297, 0.3003, 0.0069], ["Se", 0.8287, 0.2999, 0.1298], ["W", 0.3286, 0.967, 0.0678], ["Se", 0.9958, 0.6332, 0.0065], ["Se", 0.9959, 0.6339, 0.1297], ["W", 0.1609, 0.1324, 0.0688], ["Se", 0.8292, 0.8008, 0.0066], ["Se", 0.8301, 0.8005, 0.1292], ["W", 0.3287, 0.4667, 0.0686], ["Se", 0.9957, 0.1339, 0.0069], ["Se", 0.9949, 0.1331, 0.1303], ["W", 0.4963, 0.8011, 0.0682], ["Se", 0.162, 0.4667, 0.007], ["Se", 0.1622, 0.4671, 0.13], ["W", 0.4958, 0.3006, 0.0684], ["Se", 0.1622, 0.9675, 0.0063], ["Se", 0.1621, 0.9658, 0.1297], ["W", 0.6626, 0.6337, 0.0682], ["Se", 0.3276, 0.2983, 0.0079], ["Se", 0.3285, 0.2997, 0.1301], ["W", 0.829, 0.9675, 0.0683], ["Se", 0.4953, 0.6336, 0.007], ["Se", 0.4962, 0.6343, 0.1298], ["W", 0.6625, 0.1333, 0.0681], ["Se", 0.3289, 0.8001, 0.0066], ["Se", 0.3285, 0.7998, 0.1292], ["W", 0.8296, 0.4671, 0.0683], ["Se", 0.4957, 0.1341, 0.0065], ["Se", 0.4957, 0.134, 0.1292], ["W", 0.9963, 0.8002, 0.0678], ["Se", 0.6631, 0.4669, 0.007], ["Se", 0.6627, 0.4674, 0.1298], ["W", 0.9958, 0.2999, 0.0686], ["Se", 0.6627, 0.9672, 0.0065], ["Se", 0.6625, 0.9674, 0.1299], ["O", 0.2861, 0.0401, 0.2475], ["O", 0.3348, 0.5102, 0.3885], ["O", 0.7494, 0.8436, 0.2443], ["Y", 0.6694, 0.8637, 0.3128], ["O", 0.9162, 0.7994, 0.5925], ["O", 0.5222, 0.1902, 0.3187], ["Nb", 0.3134, 0.6834, 0.5089], ["Nb", 0.6483, 0.1471, 0.4513], ["Nb", 0.9922, 0.1569, 0.6529], ["O", 0.2366, 0.4945, 0.4857], ["O", 0.569, 0.1029, 0.5202], ["Nb", 0.134, 0.2222, 0.8488], ["O", 0.1573, 0.9396, 0.4479], ["O", 0.7236, 0.2131, 0.8009], ["O", 0.025, 0.9721, 0.5123], ["Nb", 0.679, 0.1786, 0.6625], ["O", 0.4379, 0.0508, 0.8055], ["Nb", 0.5335, 0.6756, 0.5901], ["Nb", 0.8599, 0.645, 0.3417], ["Y", 0.235, 0.1449, 0.4879], ["O", 0.8621, 0.0498, 0.3304], ["O", 0.0365, 0.5926, 0.7074], ["O", 0.5234, 0.4146, 0.3678], ["O", 0.0456, 0.4704, 0.4213], ["O", 0.4209, 0.3201, 0.6405], ["O", 0.8044, 0.5794, 0.6621], ["O", 0.323, 0.1937, 0.8606], ["O", 0.5851, 0.065, 0.7197], ["O", 0.3064, 0.3725, 0.8113], ["O", 0.7502, 0.7328, 0.7265], ["Nb", 0.3238, 0.1665, 0.6755], ["O", 0.3229, 0.5735, 0.5712], ["O", 0.9401, 0.6953, 0.404], ["O", 0.5963, 0.5859, 0.8208], ["O", 0.3644, 0.8472, 0.5573], ["O", 0.0228, 0.0644, 0.8857], ["O", 0.5129, 0.1795, 0.4241], ["Nb", 0.8182, 0.7727, 0.6495], ["Y", 0.9241, 0.5207, 0.4702], ["O", 0.7092, 0.4509, 0.4369], ["O", 0.813, 0.0154, 0.784], ["O", 0.7325, 0.2322, 0.387], ["Nb", 0.1329, 0.9558, 0.2828], ["O", 0.5251, 0.9371, 0.3227], ["O", 0.5601, 0.813, 0.735], ["O", 0.3864, 0.18, 0.7401], ["Nb", 0.0162, 0.1199, 0.365], ["Nb", 0.4244, 0.0029, 0.2961], ["O", 0.081, 0.3081, 0.3561], ["O", 0.5597, 0.5368, 0.5521], ["O", 0.99, 0.7554, 0.2977], ["O", 0.1338, 0.1036, 0.7967], ["Nb", 0.1591, 0.4036, 0.4176], ["O", 0.1401, 0.7681, 0.625], ["O", 0.4886, 0.6344, 0.3092], ["O", 0.8608, 0.9493, 0.6722], ["O", 0.7774, 0.4583, 0.3345], ["O", 0.7183, 0.6785, 0.3414], ["O", 0.4482, 0.3149, 0.4875], ["O", 0.2002, 0.3331, 0.9048], ["O", 0.5659, 0.3354, 0.8104], ["O", 0.1704, 0.9166, 0.7472], ["O", 0.9849, 0.8166, 0.6887], ["O", 0.1147, 0.3316, 0.6274], ["O", 0.1777, 0.9056, 0.8532], ["O", 0.6322, 0.303, 0.7033], ["O", 0.7221, 0.4335, 0.5358], ["Nb", 0.2509, 0.0171, 0.8056], ["O", 0.93, 0.707, 0.4983], ["O", 0.4053, 0.7596, 0.452], ["O", 0.4634, 0.7336, 0.6401], ["O", 0.5616, 0.9978, 0.6313], ["O", 0.8019, 0.288, 0.478], ["O", 0.9864, 0.1791, 0.723], ["O", 0.254, 0.9044, 0.3241], ["O", 0.4753, 0.437, 0.9083], ["O", 0.6258, 0.6266, 0.6388], ["Y", 0.9691, 0.9613, 0.7444], ["O", 0.4671, 0.9641, 0.2317], ["O", 0.7769, 0.8395, 0.4854], ["Nb", 0.8696, 0.1884, 0.7753], ["Nb", 0.5186, 0.5717, 0.3761], ["Y", 0.1033, 0.8237, 0.5521], ["O", 0.6582, 0.9876, 0.4455], ["Nb", 0.4859, 0.8626, 0.6916], ["Nb", 0.4656, 0.4087, 0.8384], ["Y", 0.634, 0.4356, 0.6128], ["O", 0.1408, 0.117, 0.6784], ["O", 0.9388, 0.9602, 0.4076], ["Nb", 0.8651, 0.9595, 0.5478], ["Nb", 0.1639, 0.3978, 0.5608], ["O", 0.0068, 0.398, 0.5436], ["Y", 0.7899, 0.2605, 0.558], ["O", 0.5269, 0.7526, 0.5247], ["O", 0.0049, 0.9516, 0.2398], ["O", 0.3449, 0.0348, 0.642], ["O", 0.8281, 0.1624, 0.6339], ["O", 0.5904, 0.2114, 0.6045], ["Nb", 0.9758, 0.8508, 0.4507], ["Nb", 0.5678, 0.1978, 0.7703], ["O", 0.8064, 0.5261, 0.7617], ["Nb", 0.1339, 0.7787, 0.691], ["Nb", 0.7619, 0.658, 0.7826], ["Nb", 0.6062, 0.4663, 0.4913], ["Nb", 0.608, 0.8053, 0.4579], ["O", 0.5694, 0.5966, 0.4481], ["Nb", 0.4387, 0.0266, 0.5755], ["O", 0.3084, 0.8071, 0.7113], ["O", 0.7146, 0.8384, 0.5906], ["Nb", 0.8498, 0.467, 0.7004], ["O", 0.8452, 0.295, 0.7168], ["O", 0.0112, 0.2727, 0.8225], ["O", 0.136, 0.0836, 0.3296], ["O", 0.1902, 0.2667, 0.5371], ["O", 0.2953, 0.0394, 0.5462], ["Nb", 0.623, 0.3056, 0.3703], ["O", 0.808, 0.3762, 0.6342], ["O", 0.6036, 0.7761, 0.3895], ["O", 0.1461, 0.676, 0.5078], ["O", 0.9981, 0.0706, 0.594], ["O", 0.8193, 0.0829, 0.5325], ["O", 0.1204, 0.2227, 0.4352], ["O", 0.9039, 0.8046, 0.8079], ["H", 0.4183, 0.9797, 0.2058], ["H", 0.7079, 0.7686, 0.2218], ["H", 0.3972, 0.6141, 0.3034], ["H", 0.9005, 0.9063, 0.2387], ["H", 0.5523, 0.5114, 0.9242], ["H", 0.3348, 0.1648, 0.8927], ["H", 0.9969, 0.9729, 0.8763], ["H", 0.2856, 0.3774, 0.9223]]}, "definitions": "The barrier for holes is the channel's valence edge less the insulator's, and that for electrons is the insulator's conduction edge less the channel's. By our own rule, the glass's valence edge passes over one filled level for every 20 anions, which in oxides usually puts it 0.2 to 0.7 eV under the highest, and with nitrogen can put it further. Its conduction edge passes over up to as many empty levels that are spread over fewer than ten atoms.", "run_times": ["r²SCAN and HSE06 on the channel in our DFT code, 2 runs (3 to 12 atoms): 24 to 45 s each on 16 vCPUs (AMD EPYC, Intel Xeon).", "melt, quench and vibrations of the glass with PET-MAD, 6 runs (99 atoms): 2,454 to 2,585 s each on 4 vCPUs (AMD EPYC).", "r²SCAN relaxation of the glass in our DFT code, 6 runs (99 atoms): 217 to 1,347 s each on 16 vCPUs (AMD EPYC, Intel Xeon).", "levels of the glass in our DFT code, once with HSE06 and twice with dielectric-dependent PBE0, 6 runs (99 atoms): 314 to 1,065 s each on 16 vCPUs (AMD EPYC, Intel Xeon).", "melt and quench of the film with PET-MAD, 16 runs (131 atoms): 2,088 to 4,476 s each on 4 vCPUs (AMD EPYC).", "relaxation of the sheet on the film with PET-MAD and D3, 16 runs (167 atoms): 264 to 765 s each on 4 vCPUs (AMD EPYC, Intel Xeon).", "r²SCAN+rVV10 relaxation of the stack in our DFT code, 16 runs (167 atoms): 78 to 166 s each on 16 vCPUs (AMD EPYC)."]}